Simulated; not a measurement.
{"formula": "Cs2CoI4", "space_group": "Pnma", "property": "band gap", "method": {"name": "HSE06, without phonons or spin–orbit coupling, but for the values that name the coupling", "program": "dft", "known_error": "In our tests on 44 magnetic insulators of 3d metals, HSE06 missed the measured gap, mostly an edge of absorption, by 0.7 eV on average, and was usually too wide."}, "notes": ["Whether the gap is direct is judged in the zone of the magnetic cell, which is twice as large as the crystal's primitive cell and folds its bands.", "Excitations within a partly filled d shell can absorb light far below this gap.", "That is with the moments along c, and is only an estimate, since a magnet's band edges may be other states in the two methods.", "The remaining notes are on the crystal's structure and ground state.", "r²SCAN+U+rVV10 can choose the wrong magnetic order, or give one to a crystal that really has none."], "caution": "The crystal's structure or ground state is in some doubt; see the notes after the results.", "structure": {"cell": {"a": 10.806, "b": 8.198, "c": 14.219}, "sites": [["Cs", "4c", 0.0242, 0.25, 0.1634], ["Cs", "4c", 0.3681, 0.25, 0.8989], ["Co", "4c", 0.2644, 0.25, 0.5774], ["I", "4c", 0.1859, 0.25, 0.4043], ["I", "4c", 0.5038, 0.25, 0.6051], ["I", "8d", 0.1702, 0.5079, 0.6541]], "relaxed_in": "r²SCAN+U+rVV10 (U = 2.3 eV on Co)", "starting_structure": "a calculated one from the Materials Project"}, "values": {"band_gap_eV": 3.46, "gap_type": "direct", "least_direct_gap_eV": 3.46, "band_gap_with_spin_orbit_eV": 3.26, "sizes_of_the_largest_moments_within_atomic_spheres_μB": {"Co": 2.59}}, "ground_state": {"method": "r²SCAN+U+rVV10", "program": "dft", "energy_above_hull_meV_per_atom": 0, "band_gap_eV": 2.66, "band_gap_with_spin_orbit_eV": 2.46, "magnetic_order": "antiferromagnetic"}, "notes_on_the_results": {"notes": ["The gap with spin–orbit coupling is HSE06's, less the 0.20 eV that the coupling takes from the gap in r²SCAN+U+rVV10 on this structure.", "The remaining notes are on the crystal's structure and ground state.", "The ground state's band edges weren't searched for again with spin–orbit coupling, so its gap with that may be too wide."]}, "run_times": {"this_property": ["HSE06 single point with band energies (56 atoms, 2 k-points, bands at 2 k-points, spin-polarised): 3.9 min on 32 vCPUs (Intel Xeon)."]}}